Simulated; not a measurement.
{"formula": "Sr2BiGaO6", "space_group": "P2_1/c", "property": "relaxed structure and formation energy", "method": {"name": "r²SCAN", "program": "dft", "known_error": "On oxides and halides in our tests, it missed measured formation enthalpies by 0.07 eV per atom and volumes by 1% on average. Its competing phases and elements may have used any of our builds. Put on one zero, their energies agreed within 0.13 meV per atom in nine of ten, but about one magnetic run in fifty ended in another state."}, "notes": ["A learned potential took the relaxation's first steps, and DFT finished it. No distortion of lower symmetry was looked for, except any that an order of spins or orbitals brings, so the crystal may be unstable against one.", "The values with spin–orbit coupling rest on a further run, with no atom moved. All the others leave it out. In our tests on four compounds of Pb, formation energies lay 0.12 eV per atom below measured enthalpies on average without the coupling, and 0.03 below with it.", "The hull is built from a list of measured and predicted phases of these elements, in the same method. Most of those were relaxed by a learned potential and then loosely by DFT, which in a few left the potential's cell as it was.", "Without spin–orbit coupling, which lowers free atoms of Tl, Pb, Bi and Po, the cohesive energy is too high.", "A label such as O1 counts that element's sites, in the structure's order.", "Through its 9 O, Sr shares faces with 1 Bi and 1 Ga, edges with 6 Sr, 3 Bi and 3 Ga, and corners with 6 Sr. Through its 6 O, Bi shares faces with 2 Sr, edges with 6 Sr, and corners with 6 Ga. Through its 6 O, Ga shares faces with 2 Sr, edges with 6 Sr, and corners with 6 Bi.", "The gap in r²SCAN is typically 20 to 30% too narrow, by our tests."], "values": {"formation_energy_eV_per_atom": -2.19, "energy_above_hull_meV_per_atom": 16, "cohesive_energy_eV_per_atom": 4.77, "band_gap_eV": 1.22, "gap_is_direct": false, "least_direct_gap_eV": 1.27, "density_g_per_cm3": 7.0, "volume_Å3_per_atom": 13.04, "magnetic_order": "none", "formation_energy_with_spin_orbit_eV_per_atom": -2.143, "band_gap_with_spin_orbit_eV": 1.24, "least_direct_gap_with_spin_orbit_eV": 1.29, "dimensions_of_bonding": 3, "is_polar": false, "nearest_neighbours_Å": {"Ga–O": 1.99, "Bi–O": 2.1, "Sr–O": 2.52}, "neighbours": {"Sr": "9 O at 2.52 to 3.09 Å [1 more O at 3.20 Å]", "Bi": "6 O at 2.10 Å [BiO₆ octahedron]", "Ga": "6 O (4 at 1.99 and 2 at 2.00 Å) [GaO₆ octahedron]", "O1": "1 Ga at 1.99 Å, 1 Bi at 2.10 Å (Ga–O–Bi 159°) and 3 Sr (1 at 2.52, 1 at 2.65 and 1 at 3.09 Å)", "O2": "1 Ga at 2.00 Å, 1 Bi at 2.10 Å (Ga–O–Bi 159°) and 3 Sr (1 at 2.54, 1 at 2.75 and 1 at 2.85 Å)", "O3": "1 Ga at 1.99 Å, 1 Bi at 2.10 Å (Ga–O–Bi 159°) and 3 Sr (1 at 2.53, 1 at 2.76 and 1 at 2.82 Å)"}, "shortest_distances_of_other_pairs_Å": {"Sr–Ga": 3.35, "Sr–Bi": 3.36, "Sr–Sr": 3.98}, "lowest_mixture_of_other_formulas": [{"formula": "Sr2Bi2O7", "space_group": "Imma", "share_of_atoms": 0.412, "formation_energy_eV_per_atom": -1.875, "structure_is_by_analogy": true}, {"formula": "Sr3Ga4O9", "space_group": "P-1", "share_of_atoms": 0.4, "formation_energy_eV_per_atom": -2.548, "structure_is_from": "the Materials Project"}, {"formula": "Sr4Bi2O9", "space_group": "P2_1/c", "share_of_atoms": 0.188, "formation_energy_eV_per_atom": -2.206, "structure_is_by_analogy": true}], "energy_above_that_mixture_meV_per_atom": 16}, "structure": {"cell": {"a": 5.698, "b": 5.69, "c": 9.844, "beta": 125.22}, "sites": [["Sr", "4e", 0.2564, 0.0274, 0.751], ["Bi", "2a", 0, 0, 0], ["Ga", "2d", 0.5, 0, 0.5], ["O", "4e", 0.1913, 0.0117, 0.2568], ["O", "4e", 0.2587, 0.7118, 0.0343], ["O", "4e", 0.3237, 0.2245, 0.0347]], "relaxed_in": "r²SCAN", "before_relaxation": {"source": "a calculated one from the Alexandria database", "space_group": "P2_1/c", "cell": {"a": 5.776, "b": 5.798, "c": 9.987, "beta": 125.16}, "sites": [["Sr", "4e", 0.2585, 0.0349, 0.7511], ["Bi", "2a", 0, 0, 0], ["Ga", "2d", 0.5, 0, 0.5], ["O", "4e", 0.1846, 0.0182, 0.258], ["O", "4e", 0.2585, 0.7067, 0.0385], ["O", "4e", 0.334, 0.221, 0.0391]]}}, "notes_on_the_results": {"notes": ["The formation energy is relative to fcc Sr (ferromagnetic in r²SCAN, unlike the real metal; the moments lower that metal by about 8 meV per Sr atom), rhombohedral Bi, α-Ga and O₂ molecules.", "Another structure of this formula, one from the Materials Project in space group Fm-3m, lies 34 meV per atom above the crystal.", "No moments survive from a start with parallel spins.", "The band gap is indirect, from the zone-boundary point k = (0.5, 0.5, −0.5) to Γ. The least direct gap lies at Γ. Here k is in the reciprocal axes of the conventional cell."]}, "run_times": {"relaxation_and_ground_state": ["The learned potential PET-MAD, first guess at the structure, which DFT may not use (20 atoms): 12 s on 4 vCPUs (AMD EPYC).", "r²SCAN single point, 2 runs (20 atoms): 9 s (24 k-points) and 15 s (36 k-points, spin-polarised) on 4 vCPUs (AMD EPYC).", "r²SCAN single point (20 atoms, 150 k-points): 7 s on 16 vCPUs (AMD EPYC).", "r²SCAN relaxation (20 atoms, 36 k-points, 5 steps): 7 s on 16 vCPUs (AMD EPYC).", "r²SCAN single point with band energies (20 atoms, 36 k-points, bands at 96 k-points): 13 s on 16 vCPUs (AMD EPYC).", "r²SCAN single point with band energies (20 atoms, 36 k-points, bands at 25 k-points): 13 s on 4 vCPUs (AMD EPYC).", "r²SCAN+SOC single point with band energies (20 atoms, 24 k-points, bands at 13 k-points): 14 s on 16 vCPUs (AMD EPYC).", "Together these used 14 vCPU-minutes."]}}